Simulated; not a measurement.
{"formula": "LiHf2N3", "space_group": "Cmcm", "property": "refractive index and optical absorption", "method": {"name": "r²SCAN by independent particles, moved to HSE06's gap, without excitons, local fields, phonons or spin–orbit coupling", "program": "dft", "known_error": "In our tests on 54 crystals with direct gaps over 1.2 eV, it missed the refractive index measured below the gap by 3% on average, while Abbe numbers were about a quarter too high, and absorption near the edge was often only half the measured."}, "notes": ["The onsets share the error of HSE06's gap. In our tests on 150 semiconductors to which it gave 1 to 4 eV, HSE06 missed the measured gap by 0.3 eV on average, and was up to about 1 eV too narrow in ionic ones."], "caution": "The crystal's structure or ground state is in some doubt; see the notes after the results.", "structure": {"cell": {"a": 11.266, "b": 6.591, "c": 4.344}, "sites": [["Li", "4c", 0, 0.1316, 0.25], ["Hf", "8g", 0.1595, 0.6762, 0.25], ["N", "4c", 0, 0.8105, 0.25], ["N", "8g", 0.1831, 0.3524, 0.25]], "relaxed_in": "r²SCAN", "starting_structure": "a calculated one from the Materials Project"}, "values": {"refractive_index_at_long_wavelengths": 2.53, "electronic_permittivity": 6.41, "refractive_index_at_589_nm": 2.63, "refractive_index_at_589_nm_by_polarisation": {"along a": 2.62, "along b": 2.47, "along c": 2.81}, "birefringence_at_long_wavelengths": 0.096, "birefringence_at_589_nm": 0.347, "abbe_number": null, "onset_of_direct_absorption_at_1_per_μm_eV": 1.58, "onset_above_band_gap_eV": 0.03, "onset_of_direct_absorption_at_10_per_μm_eV": 3.88, "direct_absorption_at_589_nm_per_μm": 6.9, "efficiency_of_an_ideal_solar_cell_0.5_μm_thick_by_direct_absorption_percent": 29.8}, "ground_state": {"method": "r²SCAN", "program": "dft", "energy_above_hull_meV_per_atom": 116, "magnetic_order": "none"}, "notes_on_the_results": {"notes": ["Every transition is moved up by 0.60 eV, which makes the least direct gap 1.54 eV, as in HSE06. That is also its band gap.", "The transition across r²SCAN's least direct gap, at Γ, is allowed: its Kane energy 2|p|²/m is 1.11 eV, as a mean over polarisations (0.00 along a, 3.3 along b and 0.00 along c).", "Some polarisation reaches 1 per μm at 1.54 eV, and at 2.90 eV all of them do, a spread of 1.36 eV. By axis, it is first reached at 2.90 eV along a, 1.54 eV along b and 1.69 eV along c.", "Up to 9 eV, the mean ε₂, smoothed by 0.1 eV, has peaks of 1.7 at 2.0 eV and 8.9 at 6.3 eV.", "Light of 589 nm lies above the direct gap, so the index there is the real part of a complex one, which we haven't tested and which can change fast with the wavelength. The mean index doesn't rise from 656 nm to 486, where it is 2.75 and 2.57, so it has no Abbe number.", "Sunlight (AM1.5G) offers 27.5 mA/cm² above the band gap of 1.54 eV, of which a film 500 nm thick on a mirror, with no reflection at its front, absorbs 26.1. With only the radiative loss of a perfect absorber with that gap, a film's efficiency would be 29.8%.", "The remaining notes are on the crystal's structure and ground state.", "The crystal lies 116 meV per atom above another structure of this formula, one built by analogy with a form of LiPu₂N₃, in space group Immm.", "At its size, the gap in r²SCAN is typically 20 to 40% too narrow, by our tests, and can be under half the real one."]}, "run_times": {"this_property": ["HSE06 single point with band energies (12 atoms, 90 k-points, bands at 5 k-points): 27 s on 16 vCPUs (AMD EPYC).", "r²SCAN single point with independent-particle optics (12 atoms, 192 k-points, 96-point k-mesh for the optics, 126 bands, k·p interpolation between the k-points): 1.7 min on 4 vCPUs (Intel Xeon).", "r²SCAN single point with independent-particle optics (12 atoms, 192 k-points, 1 k-point for the optics, 36 empty bands): 33 s on 4 vCPUs (Intel Xeon).", "Together these used 16 vCPU-minutes."]}}